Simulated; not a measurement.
{"formula": "KEu2I5", "space_group": "P2_1/c", "property": "refractive index and optical absorption", "method": {"name": "r²SCAN+rVV10 by independent particles, moved to HSE06's gap, without excitons, local fields, phonons or spin–orbit coupling", "program": "dft", "known_error": "We have no test on magnets, and in our tests on 54 other crystals with direct gaps over 1.2 eV, it missed the refractive index measured below the gap by 3% on average."}, "notes": ["Spin–orbit coupling, which is left out, narrows the band gap by an estimated 0.30 eV, and may move the onsets by as much.", "The onsets share the error of HSE06's gap. In our tests on three rock-salt chalcogenides of divalent europium, HSE06's gap was 1 to 1.5 eV narrower than the measured one, and we have no test on its other compounds.", "The remaining notes are on the crystal's structure and ground state.", "r²SCAN can make the volume of a compound of divalent Eu 5% too small.", "r²SCAN puts europium's filled 4f states too high, so the real gap may be much wider than r²SCAN's.", "With spin–orbit coupling a gap in r²SCAN+rVV10 is usually too narrow, so it needn't be nearer the real one than the gap without.", "r²SCAN+rVV10 can choose the wrong magnetic order, or give one to a crystal that really has none."], "caution": "Some of these results are doubtful; see the notes after them.", "values": {"refractive_index_at_long_wavelengths": 1.93, "electronic_permittivity": 3.71, "refractive_index_at_589_nm": 1.97, "birefringence_at_long_wavelengths": 0.003, "birefringence_at_589_nm": 0.005, "abbe_number": 26, "onset_of_direct_absorption_at_1_per_μm_eV": 3.6, "onset_above_band_gap_eV": 0.15, "onset_of_direct_absorption_at_10_per_μm_eV": 4.04, "direct_absorption_at_589_nm_per_μm": 0, "efficiency_of_an_ideal_solar_cell_0.5_μm_thick_by_direct_absorption_percent": 0.9}, "structure": {"cell": {"a": 9.832, "b": 8.87, "c": 14.114, "beta": 89.97}, "sites": [["K", "4e", 0.0055, 0.0461, 0.1709], ["Eu", "4e", 0.2494, 0.5768, 0.0057], ["Eu", "4e", 0.4972, 0.5267, 0.32], ["I", "4e", 0.0407, 0.1744, 0.4119], ["I", "4e", 0.2652, 0.6901, 0.7817], ["I", "4e", 0.2762, 0.1662, 0.6824], ["I", "4e", 0.2783, 0.5401, 0.5019], ["I", "4e", 0.4578, 0.1634, 0.402]], "relaxed_in": "r²SCAN+rVV10", "starting_structure": "a calculated one from the Materials Project"}, "ground_state": {"method": "r²SCAN+rVV10", "program": "dft", "energy_above_hull_meV_per_atom": 0, "magnetic_order": "ferromagnetic", "kind_of_order_is_decided_in_this_method": false}, "notes_on_the_results": {"notes": ["Every transition is moved up by 2.10 eV, which makes the least direct gap 3.48 eV, as in HSE06. That is also its band gap, to within 0.02 eV.", "The transition across r²SCAN+rVV10's least direct gap, at Γ, is forbidden or nearly so: its Kane energy 2|p|²/m is under 0.01 eV. The first transition at that point whose mean Kane energy is 1 eV or more lies 2.92 eV higher.", "The polarisations' onsets lie close together: their spread, from where one reaches 1 per μm to where all do, is 0.04 eV.", "Up to 10 eV, the mean ε₂, smoothed by 0.1 eV, has peaks of 0.94 at 4.1 eV and 7.9 at 8.4 eV.", "The shift exceeds the gap that it corrects, so the strength of the absorption near the edge is uncertain. Where that absorption is strong, the index is uncertain too, even at long wavelengths. In a magnet one shift for all transitions is crude, and those within an ion's own shell, which colour many such crystals, are missing. If p, d or f levels of I form a band edge, spin–orbit coupling mixes them, which can brighten a weak or forbidden transition, though not one that parity forbids. r²SCAN+rVV10 misplaces the f levels of Eu, so the transitions from or to them are unreliable.", "The remaining notes are on the crystal's structure and ground state.", "The magnetic order is undecided, since the lowest states are too close to rank with confidence.", "The gap depends on the order: in r²SCAN+rVV10 and on the same k-points, another state, with opposed spins and no net moment, has a gap that is 0.06 eV wider.", "The ground state's band edges weren't searched for again with spin–orbit coupling, so its gap with that may be too wide."]}, "run_times": {"this_property": ["HSE06 single point with band energies (32 atoms, 4 k-points, bands at 6 k-points, spin-polarised): 4.3 min on 32 vCPUs (Intel Xeon).", "r²SCAN+rVV10 single point with independent-particle optics (32 atoms, 48 k-points, 585 bands, k·p interpolation between the k-points, spin-polarised): 4.6 min on 16 vCPUs (AMD EPYC).", "r²SCAN+rVV10 single point with independent-particle optics (32 atoms, 48 k-points, 1 k-point for the optics, 151 empty bands, spin-polarised): 7.1 min on 16 vCPUs (AMD EPYC).", "Together these used 5.4 vCPU-hours."]}}